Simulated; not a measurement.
{"formula": "KAcS2", "space_group": "R-3m", "property": "orbital make-up of the electronic states", "method": {"name": "r²SCAN+rVV10, with Löwdin's projections of the states", "program": "our DFT code", "known_error": "In our tests on 61 crystals, our DFT code and VASP agreed within 0.05 eV on a centre and 1 point on a share nine times in ten, but another choice of orbitals often changes a share by 10 to 60% of itself, and typically moves a centre by 0.1 eV, or by 0.3 for an early metal's d and 0.7 for a metal's p."}, "notes": ["Our DFT code projects the states on free atoms' orbitals, made orthogonal by Löwdin's method, and our own script averages over energy, so counts and shares are approximate.", "A shell's centre is the mean energy of the middle 80% of its filled states, over all its element's atoms, and its marks are the means around their 10% and 90% points. Its count includes its share of the bonds, so a formally empty shell has one too.", "Energies are from the valence-band top, and states are counted down to −12 eV, or −17 for K 3p, Ac 6d and S 3p. A shell may have gaps between its marks, so its centre is a mean and needn't be a level. Weight in a distant band can pull a mark far out, and the centre too.", "The shares of the highest filled and the lowest empty state are means over any states that are degenerate with them. Those within 0.3 eV can differ, since a flatter band nearby can outweigh that state.", "The rest of the states lies in shells that aren't named, such as most elements' outer s, or in no orbital, as between the atoms. Most metals' empty p shells aren't projected on, so their neighbours' counts and shares take in part of that weight.", "The d shell of Ac is wide enough to take in part of the neighbours' states, so its weight in the filled states can be too high.", "The f shell of Ac is empty in the free atom, so its count is mixed in from other states, and its weight in the filled states depends much on the projection.", "The values leave out spin–orbit coupling.", "The remaining notes are on the crystal's structure and ground state.", "The gap in r²SCAN+rVV10 is typically 20 to 30% too narrow, by our tests."], "values": {"filled_shells": {"K 3p": {"electrons_per_atom": 6.0, "centre_eV": -12.29, "lower_mark_eV": -12.4, "upper_mark_eV": -12.2}, "Ac 6d": {"electrons_per_atom": 1.7, "centre_eV": null, "lower_mark_eV": null, "upper_mark_eV": -0.5}, "Ac 5f": {"electrons_per_atom": 0.5, "centre_eV": -1.49, "lower_mark_eV": -9.7, "upper_mark_eV": -0.1}, "S 3p": {"electrons_per_atom": 4.8, "centre_eV": -0.78, "lower_mark_eV": -1.7, "upper_mark_eV": -0.1}}, "shares_within_0.3_eV_of_the_valence_band_top_percent": {"S 3p": 89, "Ac 5f": 6, "Ac 6d": 2, "the rest": 4}, "shares_within_0.3_eV_of_the_conduction_band_bottom_percent": {"Ac 6d": 73, "S 3p": 8, "Ac 5f": 2, "the rest": 16}, "shares_of_the_highest_filled_state_percent": {"S 3p": 88, "Ac 5f": 11, "the rest": 2}, "shares_of_the_lowest_empty_state_percent": {"Ac 6d": 76, "S 3p": 7, "the rest": 17}}, "structure": {"cell": {"a": 4.41, "c": 21.858}, "sites": [["K", "3a", 0, 0, 0], ["Ac", "3b", 0, 0, 0.5], ["S", "6c", 0, 0, 0.2395]], "relaxed_in": "r²SCAN+rVV10", "starting_structure": "a calculated one from the Alexandria database"}, "ground_state": {"method": "r²SCAN+rVV10", "program": "our DFT code", "energy_above_hull_meV_per_atom": 0, "magnetic_order": "none"}, "notes_on_the_results": {"notes": ["Part of Ac 6d lies far down, among the s bands, which pull its lower mark down to −10.9 eV, and can pull its centre too, which comes out at −2.67 eV, so neither is given as a value.", "The highest energy at which K 3p holds most of the states is −12.18 eV, and the next band begins 1.25 eV above that."]}, "run_times": {"this_property": ["Our DFT code, r²SCAN+rVV10 single point with density of states (4 atoms, 7×7×7 k-mesh, 15×15×15 k-mesh for the density of states): 8 s on 16 vCPUs (AMD EPYC)."]}}